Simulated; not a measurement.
{"formula": "AgGa3(BO3)4", "space_group": "R32", "property": "Bader charges", "method": {"name": "r²SCAN, with Bader's analysis of the density", "program": "our DFT code", "known_error": "In our tests on over 100 crystals, our DFT code's and VASP's mean charges of an element differed by 0.01 e in the median, and by about 0.3 e at most, in perchlorates, where our DFT code's match a calculation with all the electrons."}, "notes": ["Sites are numbered by element in the order of the structure's list, and are given only where an element's atoms differ by 0.05 e or more.", "A Bader charge is not an oxidation state: in a salt it's usually smaller, and in an alloy it also counts how the atoms share the space.", "Our own script averages the atoms' charges, and gives any maximum of the density on a bond between two like atoms of a non-metal or metalloid to those atoms.", "Electrons between the atoms, as in an electride, count as an atom's unless the density has a maximum there.", "The remaining notes are on the crystal's structure and ground state.", "Without a U, r²SCAN can turn an insulating oxide or halide with moments into a metal.", "r²SCAN can give a metal moments that are too large, or that the real one lacks, and can choose the wrong order."], "values": {"mean_charges_e": {"Ag": 1.12, "Ga": 2.09, "B": 2.43, "O": -1.43}, "charges_of_unlike_sites_e": {"O1": -1.49, "O2": -1.48, "O3": -1.37}, "mean_basin_volumes_Å3": {"Ag": 15.1, "Ga": 6.8, "B": 1.4, "O": 12.5}}, "structure": {"cell": {"a": 9.453, "c": 7.402}, "sites": [["Ag", "3a", 0, 0, 0], ["Ga", "9d", 0.5539, 0, 0], ["B", "3b", 0, 0, 0.5], ["B", "9e", 0.4479, 0, 0.5], ["O", "9e", 0.592, 0, 0.5], ["O", "9e", 0.8547, 0, 0.5], ["O", "18f", 0.0293, 0.2175, 0.182]], "relaxed_in": "r²SCAN", "starting_structure": "a calculated one from the Alexandria database"}, "ground_state": {"method": "r²SCAN", "program": "our DFT code", "energy_above_hull_meV_per_atom": 86, "magnetic_order": "ferromagnetic"}, "run_times": {"this_property": ["Our DFT code, r²SCAN single point with Bader charges (20 atoms, 540 k-points, spin-polarised): 52 s on 16 vCPUs (AMD EPYC)."]}}